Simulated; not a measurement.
{"formula": "Cr2NiPt6", "space_group": "Fmmm", "property": "relaxed structure and formation energy", "method": {"name": "r²SCAN", "program": "our DFT code", "known_error": "On magnetic metals in our tests, it missed measured formation enthalpies by 0.08 eV per atom and volumes by 2% on average. Its competing phases and elements may have used any of our builds. Put on one zero, their energies agreed within 0.13 meV per atom in nine of ten, but about one magnetic run in fifty ended in another state."}, "notes": ["The values with spin–orbit coupling rest on a further run, with no atom moved and the spins started along c. All the others leave it out. In our tests on six compounds, our DFT code and VASP differed by 0.01 eV per atom on average in the coupling's effect on the formation energy.", "The hull is built from a list of measured and predicted phases of these elements, in the same method. Most of those were relaxed by a learned potential and then loosely by DFT, which in a few left the potential's cell as it was.", "In our tests the cohesive energies of 22 transition metals missed by 0.4 eV per atom on average, and a compound carries its elements' errors in proportion.", "The states at the Fermi level are averaged over about 0.1 eV.", "A label such as Pt1 counts that element's sites, in the structure's order.", "The formation energy is relative to antiferromagnetic bcc Cr, ferromagnetic fcc Ni and fcc Pt.", "Our list of phases has no other structure of this formula, so none was compared.", "r²SCAN puts the magnetic metals Cr, Fe and Co too low in energy beside many of their compounds, so one that has been made can seem unstable, most of all where that element is among its competing phases. In our tests, the formation energies of CoSb, Co₂P, Zr₂Co, HfCo₂, FeGe, FeSi and Cr₃Si lay about 0.1 to 0.2 eV per atom above measured ones, but those of Pt's alloys with Cr or Fe (CrPt₃, FePt, FePt₃ and Fe₃Pt) lay about as far below.", "r²SCAN can give a metal moments that are too large, or that the real one lacks, and can choose the wrong order."], "values": {"formation_energy_eV_per_atom": -0.313, "energy_above_hull_meV_per_atom": 3, "cohesive_energy_eV_per_atom": 5.39, "band_gap_eV": 0.0, "states_at_fermi_level_per_eV_per_atom": 0.7, "unenhanced_sommerfeld_coefficient_mJ_per_K2_per_mol_of_atoms": 1.64, "density_g_per_cm3": 17.18, "volume_Å3_per_atom": 14.32, "magnetic_order": "antiferromagnetic", "kind_of_order_is_decided_in_this_method": true, "net_moment_μB_per_formula_unit": 0.0, "formation_energy_with_spin_orbit_eV_per_atom": -0.298, "band_gap_with_spin_orbit_eV": 0.0, "states_at_fermi_level_with_spin_orbit_per_eV_per_atom": 0.7, "dimensions_of_bonding": 3, "is_polar": false, "nearest_neighbours_Å": {"Cr–Pt": 2.64, "Ni–Pt": 2.64}, "neighbours": {"Cr": "8 Pt (2 at 2.64 and 6 at 2.65 Å), 2 Ni at 2.73 Å and 2 Cr at 2.75 Å [cuboctahedron]", "Ni": "8 Pt (4 at 2.64 and 4 at 2.65 Å) and 4 Cr at 2.73 Å [cuboctahedron]", "Pt1": "2 Cr at 2.64 Å, 2 Ni at 2.65 Å and 8 Pt (4 at 2.74 and 4 at 2.87 Å) [cuboctahedron]", "Pt2": "1 Ni at 2.64 Å, 3 Cr at 2.65 Å and 8 Pt (4 at 2.74 and 4 at 2.87 Å) [cuboctahedron]"}, "shortest_distances_of_other_pairs_Å": {"Ni–Ni": 3.87}, "lowest_mixture_of_other_formulas": [{"formula": "CrPt2", "space_group": "I4/mmm", "share_of_atoms": 0.667, "formation_energy_eV_per_atom": -0.413, "structure_is_from": "our own calculations"}, {"formula": "NiPt2", "space_group": "I4/mmm", "share_of_atoms": 0.333, "formation_energy_eV_per_atom": -0.125, "structure_is_from": "Alexandria"}], "energy_above_that_mixture_meV_per_atom": 3}, "structure": {"cell": {"a": 3.875, "b": 11.458, "c": 11.611}, "sites": [["Cr", "8i", 0, 0, 0.3341], ["Ni", "4a", 0, 0, 0], ["Pt", "8h", 0, 0.3422, 0], ["Pt", "16m", 0, 0.1574, 0.1665]], "relaxed_in": "r²SCAN", "before_relaxation": {"source": "a calculated one from the Alexandria database", "space_group": "Fmmm", "cell": {"a": 3.829, "b": 11.534, "c": 11.66}, "sites": [["Cr", "8i", 0, 0, 0.323], ["Ni", "4a", 0, 0, 0], ["Pt", "8h", 0, 0.344, 0], ["Pt", "16m", 0, 0.1552, 0.1663]]}}, "notes_on_the_results": {"notes": ["DFT reaches this structure both by itself and after a learned potential has taken the relaxation's first steps. No distortion of lower symmetry was looked for, except any that an order of spins or orbitals brings, so the crystal may be unstable against one."]}, "run_times": {"relaxation_and_ground_state": ["The learned potential PET-OMat, first guess at the structure, which DFT may not use (9 atoms): 12 s on 4 vCPUs (Intel Xeon).", "Our DFT code, r²SCAN single point, 7 runs (9 atoms): from 9 s (81 k-points, spin-polarised) to 56 s (375 k-points, spin-polarised, light settings) on 4 vCPUs (Intel Xeon), summing to 2.8 min.", "Our DFT code, r²SCAN single point, 11 runs (spin-polarised): from 15 s (18 atoms, 324 k-points) to 54 s (18 atoms, 180 k-points, light settings) on 16 vCPUs, summing to 4.5 min.", "Our DFT code, r²SCAN relaxation, 5 runs (spin-polarised, 5 steps): from 11 s (9 atoms, 160 k-points) to 30 s (18 atoms, 160 k-points) on 16 vCPUs (AMD EPYC), summing to 1.7 min.", "Our DFT code, r²SCAN single point with band energies (18 atoms, 324 k-points, bands at 147 k-points, spin-polarised): 60 s on 16 vCPUs (AMD EPYC).", "Our DFT code, r²SCAN single point with density of states (18 atoms, 96 k-points, 768-point k-mesh for the density of states, spin-polarised): 34 s on 16 vCPUs (AMD EPYC).", "Our DFT code, r²SCAN+SOC single point with density of states (18 atoms, 96 k-points, 768-point k-mesh for the density of states): 2.8 min on 16 vCPUs (AMD EPYC).", "Together these used 3.0 vCPU-hours."]}}